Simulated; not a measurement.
{"formula": "Ge", "crystal": "Ge", "space_group": "Fd-3m", "property": "how much a point defect lowers the lattice thermal conductivity", "of": {"defect": "Te on Ge's site", "site": "8a (0.125, 0.125, 0.125)", "charge": 2, "unpaired_electrons": 0, "guest's_distance_from_that_site_in_r²SCAN_Å": 0.0, "masses_amu": {"Te": 127.6, "Ge": 72.6}, "1e20_per_cm3_as_percent_of_the_atoms": 0.23}, "series": ["Defects on Ge's site in Ge, at a charge of +2, as scatterers of heat", "Te on Ge's site in Ge, at each charge, as a scatterer of heat", "Te on Ge's site in different crystals, at a charge of +2, as a scatterer of heat"], "method": {"programs": "VASP 6.6.1 for the forces, phono3py 4.13 for three-phonon scattering and the Boltzmann equation, FourPhonon 1.3 for four-phonon scattering, and our own scripts for the sum over the three lowest branches, isotope scattering (by Tamura's formula), relaxations, force constants and T-matrix", "steps": ["The defect's spin and starting structure were taken from a separate search of ours in VASP, among several structures. By that search's energies in r²SCAN, set against HSE06's band edges, this is its stable charge for Fermi levels from 0 to 0.43 eV above the valence-band top, in a gap of 0.76 eV.", "It was relaxed in r²SCAN in supercells of 64 and 216 sites, and from r²SCAN's structure in HSE06 and in PBEsol in 64, each at that method's own lattice constants, in a uniform background charge. Since one k-point can distort a defect in the small supercell, r²SCAN relaxed it there with 4 symmetric ones, and the force that one alone then leaves was taken out of the other two methods' relaxations. Its distances and stretching constants are given for the large supercell in r²SCAN, and for the small one in the other two.", "In each of those, force constants were calculated for the guest and its first neighbours, and for any far-moved or spin-bearing atoms and their neighbours, by moves of ±0.02 Å, with symmetry used for equivalent atoms. In r²SCAN's small supercell that was done for the nearest 17 atoms, out to about the second neighbours, and every method takes the outer ones' part from there. HSE06 and PBEsol take the change from the small supercell to the large one from r²SCAN. Further out, to about 11 Å, the change in the force constants comes from the defect's strain and the pure crystal's third-order constants.", "Each phonon's rate of scattering is the T-matrix's, which holds to all orders for one defect in an endless crystal (after Mingo and others, 2010). It's averaged over the defect's orientations, multiplied by the concentration, and added to the phonon's other rates. A rate that is given for a frequency is a weighted mean over the phonons within about 12% of it, each scaled to it as the fourth power (or within about 20% and as the square, for the pure crystal's). So near a sharp resonance it can be far from the rate at that very frequency. Mass and bonds interfere, so their separate parts don't add up to the whole. A resonance here is a frequency at which one scattering channel's phase shift rises through an odd multiple of π/2, where that channel scatters as strongly as it can. It may be sharp or very broad, and is counted only if the shift goes on by at least 0.1π before it falls back. The shifts are found with the crystal's spectrum smoothed over about 0.2% of its highest frequency, so a resonance that needs a sharper feature of that spectrum, such as a flat band's edge, isn't counted. In 200 tests on coarser grids of frequencies and wavevectors, 96% gave the same result within 3%. In the others the lowest resonance moved by up to 60%, or was found on only one grid.", "The pure crystal was relaxed in each method, at 0 K and with no thermal expansion. HSE06's was relaxed in r²SCAN with the hybrid's change in the forces and stress added, as found in a supercell of 64 atoms.", "Its harmonic force constants come from moving each atom by ±0.02 Å, in r²SCAN in a supercell of 216 atoms. HSE06's and PBEsol's are those, plus the method's own difference from r²SCAN in 64 atoms. Each supercell has one k-point, away from Γ, and a cutoff of 420 eV. The host's Ge has its d shell in the PAW core.", "Its third- and fourth-order constants were fitted to the forces in small, randomly shaken supercells, in r²SCAN and in PBEsol. HSE06 has no fit of its own. It takes r²SCAN's, with the third order multiplied by 1.01, the ratio of the two methods' cubic forces in one shaken supercell.", "The conductivity is the lattice's alone, with three-phonon, four-phonon and natural isotope scattering, and is a mean over directions unless one is named. Relaxation times were summed over a mesh of 29,791 wavevectors, except in the three lowest branches, which our own script summed over 6,000 distinct ones that crowd towards Γ. There the three- and four-phonon rates are interpolated, with the three-phonon ones near Γ calculated on meshes two and four times as fine. For longer waves than were calculated, both are taken to fall as the square of the frequency. What the full solution of the Boltzmann equation adds to the relaxation times' result was taken from a mesh of 9,261 wavevectors, and the tunnelling between branches was added."], "known_error": "This method missed our pass mark against measurements at 300 K. For 11 impurities that give few free carriers, r²SCAN's added thermal resistivity is typically off by a factor of 1.6, either way, where the mark was 1.5. The worst three are off by 2.5 to 3, and the conductivity itself typically by 22%. Of 21 pairs of their samples that differ clearly, 15 are in the right order. A twelfth impurity gave no result. It's much worse for dopants that give free carriers. For five in Si, 3C-SiC and GaN, the measured added resistivity is typically four times r²SCAN's, and can be far more, probably because the carriers' own scattering is left out. So these values aren't those of a crystal with that many free carriers. The change in the force constants is cut off beyond the nearest atoms, in every method alike. Against r²SCAN's own forces for a frozen sound wave, on ten dopants, that put the bonds' part of the scattering off by about 10% in the middle of the acoustic band, and by a typical factor of 1.5 (2.7 at worst) at the lowest frequencies tested, either way. Against published calculations of 12 defects, r²SCAN's added resistivity is within 40% for nine. For three shallow dopants it's about two to four times smaller than theirs, which we haven't explained."}, "results": {"r²SCAN": {"mean_conductivity_at_300_K_without_free_carriers_W_per_m_K": {"pure": 57.9, "1e17 per cm³": 57.9, "1e18 per cm³": 57.6, "1e19 per cm³": 54.8, "1e20 per cm³": 41.2, "1e21 per cm³": 19.2}, "defects_per_cm3_that_lower_it_by": {"a tenth": 2.1e+19, "half": 3.5e+20}, "with_1e20_defects_per_cm3": {"fall_at_300_K_percent": 29, "added_thermal_resistivity_at_300_K_m_K_per_kW": 7.0, "conductivity_at_300_K_with_part_of_the_scattering_W_per_m_K": {"the change of mass alone": 48.9, "the change of the bonds alone": 47.5}, "other_conductivities_W_per_m_K": {"at 200 K": {"pure": 90.7, "with_defects": 58.9}, "at 400 K": {"pure": 42.4, "with_defects": 32.0}, "at 600 K": {"pure": 27.0, "with_defects": 22.0}, "with boundaries that limit free paths to 20 nm, at 300 K": {"pure": 8.64, "with_defects": 7.2}, "with boundaries that limit free paths to 100 nm, at 300 K": {"pure": 19.9, "with_defects": 14.3}, "with boundaries that limit free paths to 1000 nm, at 300 K": {"pure": 37.5, "with_defects": 24.8}}, "below_which_half_of_the_heat_is_carried_by_relaxation_times_at_300_K": {"frequency_THz": {"pure": 1.7}, "free_path_nm": {"pure": 270}}, "mean_scattering_rates_of_phonons_at_300_K_per_ns": {"0.5 THz": {"by_the_defects": 0.019, "by_their_mass_alone": 0.0065, "by_their_bonds_alone": 0.012, "in_the_pure_crystal": 0.72}, "1 THz": {"by_the_defects": 0.41, "by_their_mass_alone": 0.13, "by_their_bonds_alone": 0.22, "in_the_pure_crystal": 3.2}, "1.5 THz": {"by_the_defects": 4.5, "by_their_mass_alone": 1.2, "by_their_bonds_alone": 1.8, "in_the_pure_crystal": 8.7}, "2 THz": {"by_the_defects": 45, "by_their_mass_alone": 13, "by_their_bonds_alone": 18, "in_the_pure_crystal": 21}, "3 THz": {"by_the_defects": 23, "by_their_mass_alone": 10, "by_their_bonds_alone": 14, "in_the_pure_crystal": 58}, "4 THz": {"by_the_defects": 17, "by_their_mass_alone": 3.6, "by_their_bonds_alone": 5.2, "in_the_pure_crystal": 55}}}, "lowest_resonance": {"frequency_THz": 5.0}, "the_guest's_neighbours": [{"to": "4 Ge", "distance_Å": 2.72, "stretching_constant_eV_per_Å2": 3.5}], "Ge's_neighbours_in_the_pure_crystal": [{"to": "4 Ge", "distance_Å": 2.46, "stretching_constant_eV_per_Å2": 6.8}], "principal_stiffnesses_against_moving_that_atom_alone_eV_per_Å2": {"Te": [7.8, 7.8, 7.8], "Ge in the pure crystal": [11.7, 11.7, 11.7]}}, "HSE06": {"mean_conductivity_at_300_K_without_free_carriers_W_per_m_K": {"pure": 63.6, "1e17 per cm³": 63.6, "1e18 per cm³": 63.2, "1e19 per cm³": 60.2, "1e20 per cm³": 45.3, "1e21 per cm³": 21.2}, "defects_per_cm3_that_lower_it_by": {"a tenth": 2.1e+19, "half": 3.5e+20}, "with_1e20_defects_per_cm3": {"fall_at_300_K_percent": 29, "added_thermal_resistivity_at_300_K_m_K_per_kW": 6.4, "conductivity_at_300_K_with_part_of_the_scattering_W_per_m_K": {"the change of mass alone": 53.4, "the change of the bonds alone": 52.5}, "other_conductivities_W_per_m_K": {"at 200 K": {"pure": 99.6, "with_defects": 64.9}, "at 400 K": {"pure": 46.5, "with_defects": 35.1}, "at 600 K": {"pure": 29.7, "with_defects": 24.2}, "with boundaries that limit free paths to 20 nm, at 300 K": {"pure": 8.86, "with_defects": 7.37}, "with boundaries that limit free paths to 100 nm, at 300 K": {"pure": 20.7, "with_defects": 14.8}, "with boundaries that limit free paths to 1000 nm, at 300 K": {"pure": 39.8, "with_defects": 26.2}}, "below_which_half_of_the_heat_is_carried_by_relaxation_times_at_300_K": {"frequency_THz": {"pure": 1.7}, "free_path_nm": {"pure": 320}}, "mean_scattering_rates_of_phonons_at_300_K_per_ns": {"0.5 THz": {"by_the_defects": 0.017, "by_their_mass_alone": 0.0062, "by_their_bonds_alone": 0.01, "in_the_pure_crystal": 0.64}, "1 THz": {"by_the_defects": 0.36, "by_their_mass_alone": 0.12, "by_their_bonds_alone": 0.19, "in_the_pure_crystal": 2.8}, "1.5 THz": {"by_the_defects": 3.7, "by_their_mass_alone": 1.1, "by_their_bonds_alone": 1.4, "in_the_pure_crystal": 8.0}, "2 THz": {"by_the_defects": 40, "by_their_mass_alone": 12, "by_their_bonds_alone": 15, "in_the_pure_crystal": 18}, "3 THz": {"by_the_defects": 23, "by_their_mass_alone": 10, "by_their_bonds_alone": 14, "in_the_pure_crystal": 58}, "4 THz": {"by_the_defects": 15, "by_their_mass_alone": 4.3, "by_their_bonds_alone": 6.0, "in_the_pure_crystal": 53}}}, "lowest_resonance": "none up to 5 THz, below which over 90% of the pure crystal's heat is carried", "the_guest's_neighbours": [{"to": "4 Ge", "distance_Å": 2.7, "stretching_constant_eV_per_Å2": 4.0}], "Ge's_neighbours_in_the_pure_crystal": [{"to": "4 Ge", "distance_Å": 2.46, "stretching_constant_eV_per_Å2": 7.2}], "principal_stiffnesses_against_moving_that_atom_alone_eV_per_Å2": {"Te": [8.4, 8.4, 8.4], "Ge in the pure crystal": [12.1, 12.1, 12.1]}}, "PBEsol": {"mean_conductivity_at_300_K_without_free_carriers_W_per_m_K": {"pure": 48.4, "1e17 per cm³": 48.4, "1e18 per cm³": 48.2, "1e19 per cm³": 46.1, "1e20 per cm³": 35.7, "1e21 per cm³": 17.5}, "defects_per_cm3_that_lower_it_by": {"a tenth": 2.4e+19, "half": 4.2e+20}, "with_1e20_defects_per_cm3": {"fall_at_300_K_percent": 26, "added_thermal_resistivity_at_300_K_m_K_per_kW": 7.4, "conductivity_at_300_K_with_part_of_the_scattering_W_per_m_K": {"the change of mass alone": 41.6, "the change of the bonds alone": 40.5}, "other_conductivities_W_per_m_K": {"at 200 K": {"pure": 77.1, "with_defects": 52.0}, "at 400 K": {"pure": 35.0, "with_defects": 27.3}, "at 600 K": {"pure": 21.8, "with_defects": 18.2}, "with boundaries that limit free paths to 20 nm, at 300 K": {"pure": 7.3, "with_defects": 6.19}, "with boundaries that limit free paths to 100 nm, at 300 K": {"pure": 16.0, "with_defects": 12.0}, "with boundaries that limit free paths to 1000 nm, at 300 K": {"pure": 30.3, "with_defects": 20.9}}, "below_which_half_of_the_heat_is_carried_by_relaxation_times_at_300_K": {"frequency_THz": {"pure": 1.4}, "free_path_nm": {"pure": 370}}, "mean_scattering_rates_of_phonons_at_300_K_per_ns": {"0.5 THz": {"by_the_defects": 0.025, "by_their_mass_alone": 0.0084, "by_their_bonds_alone": 0.015, "in_the_pure_crystal": 0.77}, "1 THz": {"by_the_defects": 0.6, "by_their_mass_alone": 0.18, "by_their_bonds_alone": 0.3, "in_the_pure_crystal": 3.5}, "1.5 THz": {"by_the_defects": 11, "by_their_mass_alone": 2.6, "by_their_bonds_alone": 3.5, "in_the_pure_crystal": 12}, "2 THz": {"by_the_defects": 43, "by_their_mass_alone": 16, "by_their_bonds_alone": 27, "in_the_pure_crystal": 34}, "3 THz": {"by_the_defects": 24, "by_their_mass_alone": 9.3, "by_their_bonds_alone": 13, "in_the_pure_crystal": 80}, "4 THz": {"by_the_defects": 25, "by_their_mass_alone": 4.0, "by_their_bonds_alone": 4.5, "in_the_pure_crystal": 99}}}, "lowest_resonance": "none up to 4.3 THz, below which over 90% of the pure crystal's heat is carried", "the_guest's_neighbours": [{"to": "4 Ge", "distance_Å": 2.72, "stretching_constant_eV_per_Å2": 3.7}], "Ge's_neighbours_in_the_pure_crystal": [{"to": "4 Ge", "distance_Å": 2.47, "stretching_constant_eV_per_Å2": 6.6}], "principal_stiffnesses_against_moving_that_atom_alone_eV_per_Å2": {"Te": [7.3, 7.3, 7.3], "Ge in the pure crystal": [10.9, 10.9, 10.9]}}}, "agreement": "At 300 K, 1e20 of these defects per cm³ lower the mean conductivity by 29% in r²SCAN, 29% in HSE06 and 26% in PBEsol. So the methods agree closely on the added resistivity, whose largest value is 1.16 times the smallest. Beside that of the Ge that it replaces, the guest's mean stiffness is 33% lower in r²SCAN, 31% lower in HSE06 and 33% lower in PBEsol. In every method the changes of mass and of the bonds scatter about equally. The lowest resonance is at 5.0 THz in r²SCAN, but HSE06 and PBEsol have none in the range that was searched.", "structure": {"host": {"cell_in_Å": {"r²SCAN": {"a": 5.68}, "HSE06": {"a": 5.675}, "PBEsol": {"a": 5.701}}, "sites_in_r²SCAN": [["Ge", "8a", 0.125, 0.125, 0.125]], "origin_choice": 2, "starting_structure": "a measured one from the Crystallography Open Database"}, "the_guest's_place_in_r²SCAN_as_fractions_of_the_cell": [0.125, 0.125, 0.125], "nearby_atoms_in_r²SCAN_in_Å_from_the_guest_with_x_along_a_and_y_in_the_plane_of_a_and_b": [["Te", 0.0, 0.0, 0.0], ["Ge", 1.57, -1.57, 1.57], ["Ge", 1.57, 1.57, -1.57], ["Ge", -1.57, 1.57, 1.57], ["Ge", -1.57, -1.57, -1.57], ["Ge", 0.04, 2.88, 2.88], ["Ge", 0.04, -2.88, -2.88], ["Ge", -2.88, -2.88, 0.04], ["Ge", -2.88, -0.04, 2.88], ["Ge", 2.88, 2.88, 0.04], ["Ge", 2.88, -0.04, -2.88], ["Ge", -0.04, 2.88, -2.88], ["Ge", -2.88, 0.04, -2.88], ["Ge", -2.88, 2.88, -0.04], ["Ge", -0.04, -2.88, 2.88], ["Ge", 2.88, -2.88, -0.04], ["Ge", 2.88, 0.04, 2.88]]}, "notes": {"on all the methods": ["These values are for this defect alone, spread at random, with no clusters or precipitates. The higher concentrations may be far more than the crystal can dissolve.", "A charged defect comes with free carriers or with other defects that balance its charge, and their own scattering is left out, as is any heat that carriers conduct. For a shallow dopant, the free carriers can scatter more than the dopant does.", "Spin–orbit coupling is left out.", "In r²SCAN, the added resistivity at 1e20 per cm³ changes by 1.9% without the finest mesh of wavevectors, by relaxation times, and by 0.61% if the second neighbours' own force constants come from the strain alone.", "In the small supercell, one k-point leaves a force of up to 0.13 eV/Å in r²SCAN on the structure that was relaxed with several. So the defect feels its periodic images strongly there, and the other methods' differences from r²SCAN are less sure.", "The pure crystal's band gap closes, or nearly so, at Γ in PBEsol. The supercells' k-points avoid Γ, and have a gap.", "The pure crystal's own force constants and scattering rates were calculated once beforehand, in 178 core-hours, which the runs below leave out.", "VASP prints its BRMIX warning once in a charged cell's first, rough run, since that starts from neutral atoms' density. That one is harmless."], "on r²SCAN": ["Left free, it lost some of the symmetry of r²SCAN's structure in the small supercell, but gained only 1 meV by that. The single k-point lacks that symmetry too and is the likely cause, so it was relaxed again with the symmetry held, and that is the structure used."]}, "run_times": ["r²SCAN relaxation in VASP, 3 runs (64 to 216 atoms): 490 to 873 s each on 32 vCPUs (AMD EPYC).", "r²SCAN relaxation in VASP (64 atoms): 83 s on 16 vCPUs (AMD EPYC).", "r²SCAN force constants in VASP (64 atoms): 726 s on 16 vCPUs (AMD EPYC).", "the change in the force constants, and the supercell's stability, 4 runs: 1 to 2 s each on 4 vCPUs (AMD EPYC, Intel Xeon).", "r²SCAN force constants in VASP, 2 runs (216 atoms): 996 to 1,779 s each on 32 vCPUs (AMD EPYC).", "the T-matrix, and the Boltzmann equation in phono3py, 3 runs: 253 to 541 s each on 16 vCPUs (AMD EPYC, Intel Xeon).", "the scattering's phase shifts, for any resonances, 3 runs: 72 to 79 s each on 16 vCPUs (Intel Xeon).", "HSE06 relaxation in VASP (64 atoms): 416 s on 16 vCPUs (AMD EPYC).", "HSE06 force constants in VASP (64 atoms): 1,376 s on 16 vCPUs (AMD EPYC).", "PBEsol relaxation in VASP (64 atoms): 50 s on 16 vCPUs (Intel Xeon).", "PBEsol force constants in VASP (64 atoms): 207 s on 16 vCPUs (Intel Xeon)."]}